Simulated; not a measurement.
{"formula": "Cu2ZnTiS4", "space_group": "I-42m", "property": "Seebeck coefficient against doping and temperature", "of": {"carriers": "electrons"}, "method": {"name": "Boltzmann equation at a constant relaxation time, on HSE06's bands with spin–orbit coupling, as our own script fitted them to its levels and r²SCAN's", "program": "The DFT code and BoltzTraP2 26.3.1", "known_error": "In our tests on 16 doped crystals with gaps under 1 eV in r²SCAN, it missed 66 measured coefficients by 20 μV/K in the median, and nine in ten by under 70."}, "notes": ["BoltzTraP2 interpolated the bands from 140 k-points that symmetry leaves distinct, and misses further points near the edges by about 1 meV.", "Each mass is that of one parabolic band with as many electrons and the same conductivity or Seebeck coefficient.", "The values without an axis are for grains of all orientations side by side.", "While one sign of carrier conducts, the coefficient depends on how the relaxation time changes with energy, and not on its length. The second set of values has scattering in proportion to the density of states, which in doped crystals missed measurements by more, nearly always falling short, and sometimes had the wrong sign.", "The highest power factor is sought among the dopings of 10¹⁷ to 10²¹ per cm³ that give the coefficient the carriers' own sign, and leave the Fermi level within 0.5 eV of the gap.", "Doping only moves the Fermi level in the static crystal's bands, which is crude at 10²¹ per cm³. Phonon drag and polarons are left out, and whether the crystal can be so doped or so heated isn't calculated.", "The remaining notes are on the crystal's structure and ground state.", "r²SCAN puts Cu's and Ag's filled d levels too high, so such a compound's gap is typically 0.6 to 1.1 eV too narrow, and can close."], "caution": "Some of these results are doubtful; see the notes after them.", "values": {"net_doping_per_cm3": [1e+18, 1e+19, 1e+20, 1e+21], "seebeck_coefficient_microvolt_per_K": {"300 K": [-552, -355, -177, -56], "600 K": [-658, -460, -268, -104], "900 K": [-715, -517, -321, -142]}, "seebeck_coefficient_with_scattering_by_density_of_states_microvolt_per_K": {"300 K": [-483, -288, -116, -36], "600 K": [-588, -391, -204, -61], "900 K": [-647, -450, -256, -84]}, "seebeck_coefficient_by_axis_microvolt_per_K": {"a": {"300 K": [-555, -359, -180, -55], "600 K": [-660, -462, -269, -100], "900 K": [-712, -514, -317, -135]}, "c": {"300 K": [-519, -322, -138, -82], "600 K": [-636, -439, -253, -163], "900 K": [-751, -554, -364, -222]}}, "conductivity_over_relaxation_time_1e18_per_ohm_m_s": {"300 K": [0.021, 0.21, 2.1, 19], "600 K": [0.02, 0.2, 1.9, 18], "900 K": [0.018, 0.18, 1.8, 16]}, "conductivity_over_relaxation_time_by_axis_1e18_per_ohm_m_s": {"a": {"300 K": [0.029, 0.29, 2.8, 27], "600 K": [0.027, 0.27, 2.7, 25], "900 K": [0.025, 0.25, 2.5, 22]}, "c": {"300 K": [0.0065, 0.064, 0.54, 2.7], "600 K": [0.0045, 0.045, 0.42, 3.6], "900 K": [0.0043, 0.042, 0.42, 4.3]}}, "undoped_seebeck_coefficient_microvolt_per_K": {"900 K": -217}, "undoped_seebeck_coefficient_with_scattering_by_density_of_states_microvolt_per_K": {"900 K": -641}, "undoped_seebeck_coefficient_by_axis_microvolt_per_K": {"a": {"900 K": -246}, "c": {"900 K": 63}}, "undoped_conductivity_over_relaxation_time_1e18_per_ohm_m_s": {"900 K": 0.00043}, "undoped_conductivity_over_relaxation_time_by_axis_1e18_per_ohm_m_s": {"a": {"900 K": 0.00059}, "c": {"900 K": 0.00012}}, "undoped_carriers_of_each_sign_per_cm3": {"900 K": 1.5e+16}, "fermi_level_above_the_conduction_band_bottom_eV": {"300 K": [-0.1, -0.04, 0.04, 0.2], "600 K": [-0.26, -0.14, -0.01, 0.18], "900 K": [-0.44, -0.27, -0.08, 0.15]}, "conductivity_mass_in_electron_masses": {"300 K": [1.3, 1.3, 1.4, 1.5], "600 K": [1.4, 1.4, 1.4, 1.6], "900 K": [1.6, 1.6, 1.6, 1.7]}, "seebeck_mass_in_electron_masses": {"300 K": [1.6, 1.6, 1.7, 1.9], "600 K": [1.8, 1.8, 1.8, 1.9], "900 K": [1.9, 1.9, 1.9, 1.9]}, "highest_power_factor_over_relaxation_time_1e10_W_per_m_K2_s": {"300 K": 7.7, "600 K": 21, "900 K": 33}, "doping_at_that_power_factor_per_cm3": {"300 K": 4e+20, "600 K": 6e+20, "900 K": 8e+20}, "seebeck_coefficient_at_that_power_factor_microvolt_per_K": {"300 K": -103, "600 K": -140, "900 K": -156}, "gap_of_these_bands_eV": 1.64}, "structure": {"cell": {"a": 5.353, "c": 10.512}, "sites": [["Cu", "4d", 0, 0.5, 0.25], ["Zn", "2a", 0, 0, 0], ["Ti", "2b", 0, 0, 0.5], ["S", "8i", 0.2464, 0.2464, 0.3727]], "relaxed_in": "r²SCAN", "starting_structure": "a calculated one from the Alexandria database"}, "ground_state": {"method": "r²SCAN", "program": "dft", "energy_above_hull_meV_per_atom": 37, "magnetic_order": "none"}, "notes_on_the_results": {"notes": ["The bands are r²SCAN's, corrected by a fit to HSE06's own levels at 51 k-points. Near the edges the fit misses a point that is left out of it by about 2 meV, on average.", "The bands have a gap of 1.64 eV, against a gap of 0.75 eV in r²SCAN with spin–orbit coupling.", "Within 0.3 eV of their bottom, the conduction bands have minima at Γ (one valley) and at the zone-boundary point k = (0, 0, 1) (one valley, 0.21 eV higher). Here k is in the reciprocal axes of the conventional cell. Valleys with a barrier of under 15 meV between them count as one.", "The undoped values hang on the gap, and the coefficient above all on the assumption that electrons and holes have the same relaxation time. At 900 K they hold only for a perfect crystal, since a real one's defects can outnumber so few carriers. At 900 K the coefficient can be tens of μV/K off, since the sums count no state over 18 kT from the Fermi level. At 300 and 600 K the gap is too wide for the sums to give them."]}, "run_times": {"this_property": ["r²SCAN+SOC single point with band energies, 3 runs (8 atoms, 147 k-points): from 14 s (bands at 22 k-points) to 36 s (bands at 126 k-points) on 16 vCPUs (Intel Xeon), summing to 65 s.", "r²SCAN+SOC single point with band energies, 2 runs (8 atoms, 147 k-points): 27 s (bands at 8 k-points) and 29 s (bands at 6 k-points) on 4 vCPUs (Intel Xeon).", "Gaussian-process model of a hybrid's correction to the bands, 3 runs: 1 to 2 s each on 4 vCPUs (Intel Xeon), summing to 5 s.", "HSE06+SOC single point with band energies, 2 runs (8 atoms, 3×3×3 k-mesh, light settings): 1.9 min (bands at 20 k-points) and 2.2 min (bands at 25 k-points) on 16 vCPUs (Intel Xeon).", "BoltzTraP2, band interpolation and Boltzmann transport (8 atoms, 18 bands, 140 irreducible k-points): 7 s on 4 vCPUs (Intel Xeon).", "BoltzTraP2, band interpolation and search for valleys (8 atoms, 18 bands, 140 irreducible k-points): 3 s on 4 vCPUs (Intel Xeon).", "Together these used 88 vCPU-minutes."]}}